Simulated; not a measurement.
{"formula": "Mg2Mn3TiS8", "space_group": "C2/m", "property": "plasma frequency and Fermi velocity", "method": {"name": "r²SCAN", "program": "The DFT code and BoltzTraP2 26.3.1", "known_error": "In our tests on 28 metals, its plasma frequencies missed the measured ones by 13% in the median and were mostly too high, most of all in the magnets Fe and FeSn, at 1.7 and 2.6 times the measured."}, "notes": ["BoltzTraP2 interpolated the bands from 205 irreducible k-points. The sums over the Fermi surface are at 300 K, without spin–orbit coupling. The plasma frequency is Drude's, unscreened. All electrons are taken to have one mean free path λ, which isn't calculated. Correlations that make electrons heavier are left out.", "These are the figures of the magnetic order that is given, and can change much with that order.", "The remaining notes are on the crystal's structure and ground state.", "Without a U, r²SCAN can turn an insulating sulfide or selenide with moments into a metal, as r²SCAN did GaV₄S₈ in our tests, though most such metals had no gap in HSE06 either.", "r²SCAN can give a metal moments that are too large, or that the real one lacks, and can choose the wrong order."], "caution": "The crystal's structure or ground state is in some doubt; see the notes after the results.", "values": {"plasma_frequency_eV": 1.41, "rms_fermi_velocity_1e5_m_per_s": 2.68, "resistivity_times_mean_free_path_1e-16_ohm_m2": 69.8, "lowest_plasma_frequency_eV": 1.06, "highest_plasma_frequency_eV": 1.87, "resistivity_times_mean_free_path_along_best_axis_1e-16_ohm_m2": 43.0, "resistivity_times_mean_free_path_along_worst_axis_1e-16_ohm_m2": 112, "spin_polarisation_of_current_percent": -4}, "structure": {"cell": {"a": 12.384, "b": 7.467, "c": 7.477, "beta": 127.08}, "sites": [["Mg", "4i", 0.3762, 0, 0.6117], ["Mn", "2a", 0, 0, 0], ["Mn", "4e", 0.25, 0.25, 0], ["Ti", "2c", 0, 0, 0.5], ["S", "4i", 0.2427, 0, 0.7513], ["S", "4i", 0.2443, 0, 0.2064], ["S", "8j", 0.0092, 0.2256, 0.7511]], "relaxed_in": "r²SCAN", "starting_structure": "a calculated one from the Materials Project"}, "ground_state": {"method": "r²SCAN", "program": "dft", "energy_above_hull_meV_per_atom": 62, "magnetic_order": "ferrimagnetic"}, "notes_on_the_results": {"notes": ["The plasma frequency is 1.87 eV at 2° from c, 1.17 along b and 1.06 at 2° from the normal to the bc plane, with a root mean square of 1.41.", "The resistivity times λ is 43.0 × 10⁻¹⁶ Ω m² along c, 92.2 along b and 112 normal to the bc plane, with a harmonic mean of 69.8.", "The mean plasma frequency is 0.98 eV for the majority spin and 1.02 eV for the minority spin, which add in squares. In these sums the two spins have 0.11 and 0.09 states per eV and atom, with root-mean-square velocities of 2.51 and 2.87 × 10⁵ m/s. With one relaxation time, the current's spin polarisation is 4%, in favour of the minority spin.", "The remaining notes are on the crystal's structure and ground state.", "The crystal's relaxation began in space group R-3m with 14 atoms in the primitive cell, and didn't keep that symmetry.", "Against the structure on which the magnetic orders were first compared, the lowest one's relaxation strains the crystal by up to 4.6% and shifts atoms by up to 0.11 Å."]}, "run_times": {"this_property": ["r²SCAN single point with band energies, 3 runs (14 atoms, 7×7×7 k-mesh, spin-polarised): from 30 s (bands at 86 k-points) to 40 s (bands at 320 k-points) on 16 vCPUs (AMD EPYC), summing to 1.7 min.", "BoltzTraP2, band interpolation and Boltzmann transport, 2 runs (14 atoms, 7 bands): 4 s (86 irreducible k-points) and 4 s (205 irreducible k-points) on 4 vCPUs (AMD EPYC).", "Together these used 28 vCPU-minutes."]}}